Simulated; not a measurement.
{"formula": "Bi2NiGeO6", "space_group": "R3", "property": "refractive index and optical absorption", "method": {"name": "r²SCAN+U by independent particles, moved to HSE06's gap, without excitons, local fields, phonons or spin–orbit coupling", "program": "dft", "known_error": "We have no test on magnets, and in our tests on 54 other crystals with direct gaps over 1.2 eV, it missed the refractive index measured below the gap by 3% on average."}, "notes": ["In a magnet one shift for all transitions is crude, and those within an ion's own shell, which colour many such crystals, are missing. If p, d or f levels of Bi form a band edge, spin–orbit coupling mixes them, which can brighten a weak or forbidden transition, though not one that parity forbids, and can shrink the spread between polarisations.", "Spin–orbit coupling, which is left out, narrows the band gap by an estimated 0.33 eV, and may move the onsets by as much.", "The onsets share the error of HSE06's gap. In our tests on 44 magnetic insulators of 3d metals, HSE06 missed the measured gap, mostly an edge of absorption, by 0.7 eV on average, and was usually too wide.", "The remaining notes are on the crystal's structure and ground state.", "In our tests on oxides of divalent Mn or Ni, the gap in r²SCAN with a U was mostly too narrow, by up to 1.8 eV.", "With spin–orbit coupling a gap in r²SCAN+U is usually too narrow, so it needn't be nearer the real one than the gap without.", "r²SCAN+U can choose the wrong magnetic order, or give one to a crystal that really has none."], "caution": "Some of these results are doubtful; see the notes after them.", "values": {"refractive_index_at_long_wavelengths": 2.32, "electronic_permittivity": 5.41, "refractive_index_at_589_nm": 2.4, "refractive_index_at_589_nm_by_polarisation": {"across c": 2.42, "along c": 2.37}, "birefringence_at_long_wavelengths": 0.045, "birefringence_at_589_nm": 0.055, "abbe_number": 23, "onset_of_direct_absorption_at_1_per_μm_eV": 4.22, "onset_above_band_gap_eV": 0.16, "onset_of_direct_absorption_at_10_per_μm_eV": 4.49, "direct_absorption_at_589_nm_per_μm": 0, "efficiency_of_an_ideal_solar_cell_0.5_μm_thick_by_direct_absorption_percent": 0.0}, "structure": {"cell": {"a": 5.524, "c": 13.636}, "sites": [["Bi", "3a", 0, 0, 0], ["Bi", "3a", 0, 0, 0.5005], ["Ni", "3a", 0, 0, 0.2257], ["Ge", "3a", 0, 0, 0.721], ["O", "9b", 0.0006, 0.441, 0.4559], ["O", "9b", 0.115, 0.7487, 0.2945]], "relaxed_in": "r²SCAN+U (U = 2.4 eV on Ni)", "starting_structure": "a calculated one from the Alexandria database"}, "ground_state": {"method": "r²SCAN+U", "program": "dft", "energy_above_hull_meV_per_atom": 66, "magnetic_order": "antiferromagnetic"}, "notes_on_the_results": {"notes": ["Every transition is moved up by 0.78 eV, which makes the least direct gap 4.22 eV, as in HSE06. The band gap in HSE06 is 4.06 eV, and without phonons nothing is absorbed between the two.", "The transition across r²SCAN+U's least direct gap is weak: its Kane energy 2|p|²/m is 0.55 eV, as a mean over polarisations (0.78 across c and 0.10 along c). The first transition at that point whose mean Kane energy is 1 eV or more lies 0.21 eV higher.", "Some polarisation reaches 1 per μm at 4.22 eV, and at 4.30 eV all of them do, a spread of 0.08 eV. By axis, it is first reached at 4.22 eV across c and 4.25 eV along c.", "Up to 11 eV, the mean ε₂, smoothed by 0.1 eV, has a peak of 9.2 at 6.9 eV.", "The order of its spins splits polarisations that the given structure makes alike, so the spread of the onsets is unsure, and the birefringence may owe something to that order."]}, "run_times": {"this_property": ["HSE06 single point with band energies (20 atoms, 24 k-points, bands at 6 k-points, spin-polarised): 1.9 min on 16 vCPUs (AMD EPYC).", "r²SCAN+U single point with independent-particle optics (20 atoms, 200 k-points, 163 bands, k·p interpolation between the k-points, spin-polarised): 3.0 min on 16 vCPUs (AMD EPYC).", "r²SCAN+U single point with independent-particle optics (20 atoms, 200 k-points, 1 k-point for the optics, 41 empty bands, spin-polarised): 3.0 min on 16 vCPUs (AMD EPYC).", "Together these used 2.1 vCPU-hours."]}}